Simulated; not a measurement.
{"material": "amorphous Ge₂₃In₁₀Te₆₇", "family": "selector and phase-change alloys", "design": {"base": "Te", "second": "Ge", "second_percent": 23, "third": "In", "third_percent": 10, "fourth": null, "fourth_percent": 0}, "nominal_atomic_percent": {"Ge": 23.0, "In": 10.0, "Te": 67.0}, "method": "One cell of this glass, which learned potentials quenched from the melt and DFT then relaxed. One cell's values scatter about the glass's. The melts were cooled under a load, which was chosen to bring six trial glasses near their measured densities. So fast a quench leaves more disorder than a real glass has, and the composition may really crystallise or unmix. VASP then calculated the cells in r²SCAN+rVV10 at one k-point, without spin. A cell counts as relaxed if no force is over 0.15 eV/Å. A learned potential proposes how the ions follow a strain or a field, and directions in which it slides are pinned. That can leave one cell's modulus a fifth too high. The moduli are Voigt's averages, an upper bound. Neighbours are counted within 0.4 Å of the sum of their covalent radii but not across four-membered rings, and their means are over the atoms. The mean bond length averages each kind of bond's median. The formation energy is from the elements' crystals and molecules, whose runs had their own cutoff and k-meshes, with no correction. The electrons' responses are plain r²SCAN's. The spectrum is of independent electrons on a finer mesh, with the empty bands raised by HSE06's shift. Tauc's line is fitted where α is 100,000 to 400,000 per cm. The index is at 1550 nm, from that spectrum alone. The index leaves out the defects' absorption, below the Tauc gap or under 0.25 eV in r²SCAN. A nearly gapless cell's index can be a fifth from the others'.", "check_against_measurements": {"summary": "Against measurements on chalcogenide films and glasses, this method's mean error, and its root-mean-square error in a change, were: density 3% low and 4% (32 cases, and 1 with no value); Young's modulus 14% low and 20% (32 cases); index 7% high and 11% (18 cases); dielectric constant κ 4% high and 24% (8 cases, and 2 with no value); Tauc gap 22% low and 29% (27 cases). Over amorphous materials of all sorts, they were 1% high and 2% for 50 bond lengths, and 1% high and 13% for 53 coordination numbers. Between like materials the Tauc gap did no better than predicting no change. There were too few cases to judge dielectric constant κ. No formation energy or thermal conductivity was compared.", "properties": {"density": {"bar": "met", "least_change_taken_as_resolved": "10%"}, "Young's modulus": {"bar": "missed, with an error in a change of 20%, against a bar of 13% and 44% for predicting no change", "least_change_taken_as_resolved": "22%"}, "refractive index": {"bar": "missed, with an error in a change of 11%, against a bar of 3.5% and 22% for predicting no change", "least_change_taken_as_resolved": "13%"}, "mean bond length": {"bar": "missed, with an error in a change of 2.7% among films, against a bar of 2% and 22% for predicting no change", "least_change_taken_as_resolved": "4%"}, "mean coordination number": {"bar": "missed, with an error in a change of 13% (15% among films), against a bar of 10% and 69% for predicting no change", "least_change_taken_as_resolved": "17%"}}, "failed": {"Tauc gap, between like materials": "an error in a change of 29%, against a bar of 9% and 24% for predicting no change"}}, "atoms_in_the_cell": {"Ge": 23, "In": 10, "Te": 67}, "density_g_per_cm3": 5.524, "youngs_modulus_gpa": 23.934, "mean_coordination": 2.78, "mean_bond_length_angstrom": 2.757, "formation_energy_ev_per_atom": -0.029, "refractive_index": 4.467, "tauc_gap_ev": 0.498, "bulk_modulus_gpa": 17.3, "shear_modulus_gpa": 9.427, "hse06_gap_between_levels_at_gamma_ev": 0.835, "failures": ["It gave no response to a field. The electrons didn't reach self-consistency."], "structure_from_the_learned_potential": {"cubic_cell_side_angstrom": 14.899, "positions_angstrom": {"Ge": [[7.384, 7.213, 14.711], [0.668, 4.455, 8.698], [12.551, 7.058, 12.444], [0.226, 6.805, 12.732], [14.196, 1.048, 8.248], [3.169, 11.943, 5.076], [4.064, 6.369, 4.733], [11.557, 12.417, 4.78], [8.272, 3.962, 7.791], [9.949, 4.764, 11.752], [3.353, 6.864, 0.864], [4.802, 0.34, 2.302], [4.478, 5.554, 8.187], [3.122, 1.777, 7.547], [11.147, 12.985, 8.68], [14.761, 13.136, 10.548], [8.09, 2.951, 4.095], [13.725, 11.376, 4.136], [6.747, 2.123, 7.298], [6.08, 14.492, 14.022], [3.673, 9.4, 7.704], [12.701, 14.197, 1.906], [9.714, 8.759, 9.166]], "In": [[6.713, 2.969, 10.964], [0.592, 2.526, 12.417], [7.907, 3.364, 0.474], [7.886, 12.236, 11.088], [13.993, 8.076, 1.459], [1.563, 0.603, 3.189], [11.214, 10.534, 11.759], [11.203, 5.47, 3.094], [0.346, 5.372, 3.954], [7.049, 11.818, 7.36]], "Te": [[14.031, 11.952, 1.61], [8.488, 0.825, 14.125], [4.073, 1.255, 14.351], [3.825, 8.564, 10.184], [12.473, 0.418, 14.489], [7.65, 9.819, 14.459], [8.319, 5.195, 5.526], [11.88, 10.439, 8.936], [10.352, 13.504, 2.756], [7.358, 9.903, 9.463], [2.646, 13.746, 1.13], [10.089, 10.493, 5.666], [5.377, 12.945, 12.045], [10.638, 3.484, 8.759], [4.981, 10.069, 0.064], [2.076, 4.932, 12.68], [7.92, 0.729, 5.455], [13.599, 5.296, 1.545], [13.75, 0.787, 3.771], [1.309, 9.057, 6.564], [1.995, 6.196, 6.529], [8.628, 13.869, 8.826], [12.188, 14.173, 6.611], [7.108, 6.811, 2.416], [12.736, 5.486, 5.594], [2.336, 4.28, 0.65], [9.922, 7.281, 7.165], [0.198, 10.598, 10.038], [12.243, 4.424, 13.034], [4.831, 3.56, 6.205], [12.88, 6.962, 9.673], [13.804, 2.885, 10.234], [11.828, 8.973, 14.842], [9.657, 7.828, 2.847], [5.473, 8.043, 6.378], [5.512, 3.921, 13.351], [14.739, 1.993, 0.135], [9.435, 5.559, 14.386], [1.381, 8.38, 14.563], [5.799, 0.801, 9.328], [11.835, 2.927, 6.333], [2.215, 7.62, 3.184], [7.062, 5.419, 9.545], [1.481, 14.494, 8.946], [12.369, 14.141, 10.715], [1.047, 13.346, 12.876], [9.783, 8.033, 11.699], [2.653, 10.863, 11.445], [0.698, 7.301, 10.119], [4.216, 11.99, 7.821], [3.056, 3.508, 9.677], [13.659, 10.119, 12.897], [6.823, 13.619, 1.451], [10.191, 2.844, 2.546], [3.707, 14.601, 4.904], [13.336, 8.798, 4.154], [5.649, 6.688, 12.858], [9.334, 1.999, 11.645], [4.825, 10.43, 2.841], [2.358, 3.392, 3.43], [6.016, 3.135, 2.512], [2.202, 11.228, 2.295], [7.723, 11.539, 4.691], [2.604, 0.581, 11.64], [0.726, 2.559, 6.516], [0.587, 12.134, 6.015], [9.751, 12.45, 13.078]]}}, "structure_relaxed_by_dft": {"cubic_cell_side_angstrom": 15.062, "positions_angstrom": {"Ge": [[7.569, 7.298, 14.981], [0.618, 4.487, 8.705], [12.653, 7.375, 12.021], [0.094, 6.622, 13.037], [14.412, 0.919, 8.515], [3.211, 12.199, 5.122], [4.135, 6.423, 4.789], [11.711, 12.515, 4.872], [8.4, 3.93, 7.864], [9.884, 4.982, 11.948], [3.321, 6.787, 0.762], [4.838, 0.426, 2.182], [4.436, 5.412, 8.28], [3.148, 1.688, 7.678], [11.107, 13.162, 8.727], [14.808, 12.941, 10.633], [8.205, 2.993, 4.145], [13.914, 11.509, 4.245], [6.807, 2.142, 7.364], [6.101, 14.706, 14.07], [3.803, 9.542, 7.699], [12.852, 14.451, 1.98], [9.836, 8.9, 9.289]], "In": [[6.881, 2.999, 11.14], [0.643, 2.473, 12.6], [7.855, 3.467, 0.379], [7.984, 12.439, 11.193], [14.121, 8.284, 1.414], [1.556, 0.693, 3.209], [11.418, 10.873, 11.856], [11.317, 5.462, 3.145], [0.428, 5.504, 3.994], [7.087, 12.102, 7.445]], "Te": [[14.307, 12.236, 1.779], [8.502, 0.818, 14.379], [4.275, 1.456, 14.472], [3.926, 8.647, 10.177], [12.535, 0.501, 14.742], [7.842, 9.907, 14.767], [8.51, 5.195, 5.613], [11.887, 10.617, 9.001], [10.541, 13.612, 2.825], [7.5, 10.127, 9.504], [2.564, 14.088, 1.011], [10.215, 10.519, 5.615], [5.454, 13.117, 12.127], [10.753, 3.276, 8.82], [5.14, 10.049, 0.136], [2.153, 4.902, 12.821], [8.016, 0.749, 5.511], [13.764, 5.493, 1.617], [13.918, 0.791, 3.897], [1.403, 9.185, 6.596], [2.007, 6.29, 6.566], [8.616, 14.163, 8.949], [12.346, 14.251, 6.724], [7.17, 6.851, 2.513], [12.826, 5.356, 5.617], [2.275, 4.182, 0.619], [10.261, 7.213, 7.503], [0.124, 10.313, 10.18], [12.403, 4.832, 12.83], [4.848, 3.485, 6.257], [13.078, 7.101, 9.321], [14.008, 2.836, 10.381], [11.929, 9.485, 0.128], [9.724, 7.82, 2.949], [5.542, 8.229, 6.278], [5.602, 4.112, 13.465], [14.765, 2.231, 0.174], [9.608, 5.621, 14.632], [1.399, 8.42, 14.709], [5.833, 0.905, 9.47], [11.95, 2.834, 6.395], [2.36, 7.665, 3.119], [7.112, 5.383, 9.585], [1.537, 14.576, 9.391], [12.482, 14.171, 10.749], [0.533, 13.077, 13.132], [9.973, 8.286, 11.841], [2.599, 10.727, 11.456], [0.69, 7.117, 10.35], [4.265, 12.167, 7.926], [2.979, 3.562, 9.741], [13.803, 10.332, 13.197], [6.856, 13.782, 1.333], [10.274, 2.852, 2.559], [3.691, 14.864, 4.922], [13.678, 8.921, 4.186], [6.014, 6.872, 12.944], [9.495, 2.112, 11.936], [4.922, 10.73, 2.863], [2.378, 3.442, 3.504], [6.108, 3.148, 2.565], [2.315, 11.581, 2.286], [7.853, 11.701, 4.803], [2.451, 0.319, 11.976], [0.735, 2.395, 6.665], [0.63, 12.209, 6.146], [9.837, 12.675, 13.201]]}}, "run_times": ["melt and quench on a learned NEP in LAMMPS, and an anneal on PET-MAD-S 1.6, 6 runs (100 atoms): 621 to 701 s each on 4 vCPUs (Intel Xeon).", "r²SCAN+rVV10 relaxation in VASP, 6 runs (100 atoms): 610 to 2,124 s each on 16 vCPUs (AMD EPYC).", "r²SCAN response to a field in VASP, with no result, 3 runs: 103 to 8,593 s each on 16 vCPUs (AMD EPYC, Intel Xeon).", "r²SCAN+rVV10 elastic constants in VASP, 6 runs (100 atoms): 938 to 1,792 s each on 16 vCPUs (AMD EPYC, Intel Xeon).", "HSE06 levels in VASP, 4 runs (100 atoms): 160 to 241 s each on 16 vCPUs (AMD EPYC).", "r²SCAN optical spectrum in VASP, 4 runs (100 atoms): 527 to 863 s each on 16 vCPUs (AMD EPYC, Intel Xeon).", "r²SCAN response to a field in VASP (100 atoms): 2,867 s on 16 vCPUs (AMD EPYC).", "r²SCAN+rVV10 force constants in VASP (100 atoms): 637 s on 16 vCPUs (AMD EPYC)."]}